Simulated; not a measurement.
{"formula": "Y2Pt", "space_group": "Pnma", "property": "orbital make-up of the electronic states", "method": {"name": "r²SCAN, with Löwdin's projections of the states", "program": "our DFT code", "known_error": "In our tests on 61 crystals, our DFT code and VASP agreed within 0.05 eV on a centre and 1 point on a share nine times in ten, but another choice of orbitals often changes a share by 10 to 60% of itself, and typically moves a centre by 0.1 eV, or by 0.3 for an early metal's d and 0.7 for a metal's p."}, "notes": ["Our DFT code projects the states on free atoms' orbitals, made orthogonal by Löwdin's method, and our own script averages over energy, so counts and shares are approximate.", "A shell's centre is the mean energy of the middle 80% of its filled states, over all its element's atoms, and its marks are the means around their 10% and 90% points. Its count includes its share of the bonds, so a formally empty shell has one too.", "Energies are from the Fermi level, and states are counted down to −12 eV, or −17 for Y 4d. A shell may have gaps between its marks, so its centre is a mean and needn't be a level. Weight in a distant band can pull a mark far out, and the centre too.", "Densities of states are of both spins, and are converged to about 5%, except beside narrow peaks and in dips. Those at the Fermi level are averaged over about 0.1 eV, so beside a steep edge they take in its tail.", "The rest of the states lies in shells that aren't named, such as most elements' outer s, or in no orbital, as between the atoms. Most metals' empty p shells aren't projected on, so their neighbours' counts and shares take in part of that weight.", "The d shell of Y is wide enough to take in part of the neighbours' states, so its weight in the filled states and at the Fermi level can be too high.", "These states are calculated without spin–orbit coupling, which would split Pt 5d."], "structure": {"cell": {"a": 7.151, "b": 4.802, "c": 8.8}, "sites": [["Y", "4c", 0.0085, 0.25, 0.166], ["Y", "4c", 0.1428, 0.25, 0.5826], ["Pt", "4c", 0.2412, 0.25, 0.9083]], "relaxed_in": "r²SCAN", "starting_structure": "a calculated one from the Materials Project"}, "values": {"filled_shells": {"Y 4d": {"electrons_per_atom": 2.0, "centre_eV": -1.94, "lower_mark_eV": -4.1, "upper_mark_eV": -0.2}, "Pt 5d": {"electrons_per_atom": 8.9, "centre_eV": -3.56, "lower_mark_eV": -3.9, "upper_mark_eV": -3.2}}, "states_at_the_fermi_level_per_eV_per_atom": 0.93, "mean_states_per_eV_per_atom_in_ranges_from_the_fermi_level": {"−1.5 to 0 eV": 0.64, "−0.3 to 0 eV": 0.9, "0 to 0.3 eV": 0.9, "0 to 1.5 eV": 0.75}, "shares_at_the_fermi_level_percent": {"Y 4d": 73, "Pt 5d": 5, "the rest": 22}, "states_at_the_fermi_level_per_eV_per_atom_of_its_element": {"Y 4d": 1.02, "Pt 5d": 0.14}}, "ground_state": {"method": "r²SCAN", "program": "our DFT code", "energy_above_hull_meV_per_atom": 0, "magnetic_order": "none"}, "notes_on_the_results": {"notes": ["Within 1.5 eV of the Fermi level the density of states, per eV and atom and averaged over about 0.1 eV, is highest (1.67) at the upper end of that range. Within 1.5 eV of the Fermi level it is lowest (0.21) at +0.95 eV."]}, "run_times": {"this_property": ["Our DFT code, r²SCAN single point with density of states (12 atoms, 160 k-points, 1,008-point k-mesh for the density of states): 58 s on 16 vCPUs (Intel Xeon)."]}}